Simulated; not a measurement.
{"formula": "Ta2CoRh5", "space_group": "Pbam", "property": "orbital make-up of the electronic states", "method": {"name": "r²SCAN, with Löwdin's projections of the states", "program": "our DFT code", "known_error": "In our tests on 61 crystals, our DFT code and VASP agreed within 0.05 eV on a centre and 1 point on a share nine times in ten, but another choice of orbitals often changes a share by 10 to 60% of itself, and typically moves a centre by 0.1 eV, or by 0.3 for an early metal's d and 0.7 for a metal's p."}, "notes": ["Our DFT code projects the states on free atoms' orbitals, made orthogonal by Löwdin's method, and our own script averages over energy, so counts and shares are approximate.", "A shell's centre is the mean energy of the middle 80% of its filled states, over all its element's atoms, and its marks are the means around their 10% and 90% points. Its count includes its share of the bonds, so a formally empty shell has one too.", "Energies are from the Fermi level, and states are counted down to −12 eV, or −17 for Ta 5d. A shell may have gaps between its marks, so its centre is a mean and needn't be a level. Weight in a distant band can pull a mark far out, and the centre too.", "Densities of states are of both spins, and are converged to about 5%, except beside narrow peaks and in dips. Those at the Fermi level are averaged over about 0.1 eV, so beside a steep edge they take in its tail.", "The rest of the states lies in shells that aren't named, such as most elements' outer s, or in no orbital, as between the atoms. Most metals' empty p shells aren't projected on, so their neighbours' counts and shares take in part of that weight.", "These states are calculated without spin–orbit coupling, which would split Ta 5d.", "The remaining notes are on the crystal's structure and ground state.", "r²SCAN puts the magnetic metals Cr, Fe and Co too low in energy beside many of their compounds, so one that has been made can seem unstable, most of all where that element is among its competing phases.", "r²SCAN can give a metal moments that are too large, or that the real one lacks, and can choose the wrong order."], "values": {"filled_shells": {"Ta 5d": {"electrons_per_atom": 3.8, "centre_eV": -3.36, "lower_mark_eV": -5.5, "upper_mark_eV": -0.9}, "Co 3d": {"electrons_per_atom": 7.7, "centre_eV": -2.35, "lower_mark_eV": -4.5, "upper_mark_eV": -0.6}, "Rh 4d": {"electrons_per_atom": 8.2, "centre_eV": -3.07, "lower_mark_eV": -5.3, "upper_mark_eV": -1.0}}, "states_at_the_fermi_level_per_eV_per_atom": 0.49, "mean_states_per_eV_per_atom_in_ranges_from_the_fermi_level": {"−1.5 to 0 eV": 1.06, "−0.3 to 0 eV": 0.57, "0 to 0.3 eV": 0.44, "0 to 1.5 eV": 0.48}, "shares_at_the_fermi_level_percent": {"Rh 4d": 60, "Co 3d": 17, "Ta 5d": 11, "the rest": 12}, "states_at_the_fermi_level_per_eV_per_atom_of_its_element": {"Ta 5d": 0.21, "Co 3d": 0.67, "Rh 4d": 0.47}}, "structure": {"cell": {"a": 5.427, "b": 10.844, "c": 3.848}, "sites": [["Ta", "4g", 0.2572, 0.1252, 0], ["Co", "2b", 0, 0, 0.5], ["Rh", "2d", 0, 0.5, 0.5], ["Rh", "4g", 0.2349, 0.8797, 0], ["Rh", "4h", 0.015, 0.2482, 0.5]], "relaxed_in": "r²SCAN", "starting_structure": "a calculated one from the Alexandria database"}, "ground_state": {"method": "r²SCAN", "program": "our DFT code", "energy_above_hull_meV_per_atom": 4, "magnetic_order": "antiferromagnetic"}, "notes_on_the_results": {"notes": ["Within 1.5 eV of the Fermi level the density of states, per eV and atom and averaged over about 0.1 eV, is highest (1.43) at the lower end of that range. Within 1.5 eV of the Fermi level it is lowest (0.24) at +1.10 eV."]}, "run_times": {"this_property": ["Our DFT code, r²SCAN single point with density of states (32 atoms, 144 k-points, 612-point k-mesh for the density of states, spin-polarised): 30 min on 16 vCPUs (Intel Xeon)."]}}